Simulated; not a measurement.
{"formula": "Mo2S3", "space_group": "P2_1/m", "property": "surface energy and work function", "of": {"face": "(1 0 -2)", "terminations": ["S (out of MoS), with Mo at 0.63 Å and S at 1.58 Å beneath it as cut", "S, with Mo (out of MoS) at 0.73 Å and S at 0.93 Å beneath it as cut"]}, "method": {"name": "r²SCAN on a slab", "program": "dft", "known_error": "In our r²SCAN tests on four faces of Fe and Ni, work functions were 0.25 to 1.0 eV too low, and Fe's mean surface energy matched measurement; other magnets' are untested."}, "notes": ["The slab was started in the crystal's magnetic order, and no other was tried at the face.", "The surface stress is rough: in our test on one face of a metal, it went from 0.8 to 1.9 N/m with the mesh and the thickness.", "The cut isn't flat, but goes round some atoms.", "The cut breaks 11.6 Mo–S (2.60 to 2.70 Å) bonds per nm², for the two new faces together.", "The slab's two sides differ, so its energy and stress are their means, and any pair of numbers is in the order of the terminations.", "The slab is bare and stoichiometric. A learned potential (PET-OMat) chose its cut and starting positions, from which r²SCAN relaxed it, with its middle held. A reconstruction may have been missed, and no other thickness was tried."], "caution": "Some of these results are doubtful; see the notes after them.", "values": {"mean_surface_energy_J_per_m2": 0.66, "work_function_eV": [4.43, 4.92], "mean_tensile_surface_stress_averaged_over_directions_N_per_m": 0.2, "outer_atoms_move_out_from_slab_middle_A": [{"S": 0.19}, {"S": -0.03}]}, "structure": {"cell": {"a": 6.139, "b": 3.208, "c": 8.695, "beta": 102.68}, "sites": [["Mo", "2e", 0.1072, 0.25, 0.1232], ["Mo", "2e", 0.3148, 0.25, 0.511], ["S", "2e", 0.5042, 0.25, 0.3044], ["S", "2e", 0.7266, 0.25, 0.0142], ["S", "2e", 0.9706, 0.25, 0.6578]], "relaxed_in": "r²SCAN", "starting_structure": "a measured one from the Crystallography Open Database", "slab": {"atoms": 30, "thickness_A": 11.7, "surface_cell": {"a": 3.21, "b": 13.4, "gamma": 90.0}}}, "ground_state": {"method": "r²SCAN", "program": "dft", "energy_above_hull_meV_per_atom": 63, "magnetic_order": "ferromagnetic"}, "notes_on_the_results": {"notes": ["The final run, on a finer mesh than the relaxation's, leaves forces of up to 0.11 eV/Å, so the moves are rough.", "The remaining notes are on the crystal's structure and ground state.", "DFT often gives a metal weak moments that the real one lacks, so this one's may not be real."]}, "run_times": {"this_property": ["The learned potential PET-OMat, first guess at the structure, which DFT may not use (10 atoms): 6 s on 4 vCPUs (AMD EPYC).", "The learned potential PET-OMat, screening and relaxations of candidate slabs, 3 runs (at most 96 atoms): from 92 s (1 face) to 3.7 min (13 faces) on 16 vCPUs (AMD EPYC), summing to 6.8 min.", "r²SCAN relaxation in a fixed cell, 3 runs (spin-polarised, cell with vacuum): from 4.5 min (30 atoms, 36 k-points, 5 steps) to 22 min (40 atoms, 36 k-points, 6 steps) on 16 vCPUs, summing to 32 min.", "r²SCAN single point, 6 runs (spin-polarised): from 43 s (10 atoms, 1,224 k-points) to 35 min (40 atoms, 68 k-points, cell with vacuum) on 16 vCPUs, summing to 43 min.", "Together these used 22 vCPU-hours.", "These runs were for 3 cuts of its faces together."]}}